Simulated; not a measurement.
{"formula": "YNi2Al2", "space_group": "I4/mmm", "property": "electric field gradients and quadrupole couplings", "method": {"name": "r²SCAN", "program": "our DFT code", "known_error": "In our tests on 74 crystals, 83 quadrupole couplings of various elements lay typically 10% from the measured ones, and within 25% four times in five, though small ones can be far off."}, "notes": ["The gradients are for atoms at rest. Vzz is the tensor's principal value of largest size. A coupling is the size of eQVzz/h, for the isotope's tabulated quadrupole moment Q (Stone, IAEA, INDC(NDS)-0833, 2021).", "The gradient at Ni is less sure than the known error says. In our repeats of gradients over 0.3 × 10²¹ V/m² that passed our other checks, our DFT code's and VASP's sizes differed by over a quarter at 17 of 48 sites of Ni and 12 of 44 of Ir, against 4% of all others."], "caution": "Some of these results are doubtful; see the notes after them.", "values": {"sites": {"Y": {"Vzz_1e21_V_per_m2": 7.63, "asymmetry": 0.0}, "Ni": {"Vzz_1e21_V_per_m2": 0.94, "asymmetry": 0.0, "isotope": "61Ni", "quadrupole_coupling_size_MHz": 3.7, "highest_NQR_line_MHz": 1.85}, "Al": {"Vzz_1e21_V_per_m2": -0.4, "asymmetry": 0.0, "Vzz_axis": "along c", "isotope": "27Al", "quadrupole_coupling_size_MHz": 1.41, "highest_NQR_line_MHz": 0.423}}}, "structure": {"cell": {"a": 3.978, "c": 10.195}, "sites": [["Y", "2a", 0, 0, 0], ["Ni", "4e", 0, 0, 0.3856], ["Al", "4d", 0, 0.5, 0.25]], "relaxed_in": "r²SCAN", "starting_structure": "a calculated one from the Open Quantum Materials Database"}, "ground_state": {"method": "r²SCAN", "program": "our DFT code", "energy_above_hull_meV_per_atom": 46, "magnetic_order": "none"}, "notes_on_the_results": {"notes": ["By Löwdin's projections, Al's p orbital along the axis of Vzz holds 0.91 electrons, and the two across it 0.77 each on average. These counts move charge from anions to cations, so they compare only between sites with like neighbours, and to about 0.03 electron. In our tests an imbalance of under 0.2 electron followed the gradient poorly.", "At Y and Ni, a coarser mesh of k-points may change the gradient by up to a quarter, or by 0.04 × 10²¹ V/m² where it is small."]}, "run_times": {"this_property": ["Our DFT code, r²SCAN single point with electric field gradients, 2 runs (5 atoms): 12 s (2,304 k-points) and 25 s (5,400 k-points) on 4 vCPUs (AMD EPYC).", "Our DFT code, r²SCAN single point (5 atoms, 1,125 k-points): 8 s on 4 vCPUs (AMD EPYC).", "Together these used 3.0 vCPU-minutes."]}}